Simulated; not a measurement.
{"formula": "BaOsO3", "space_group": "Pm-3m", "property": "a calculation that gave no result", "of": {"calculation": "magnetocrystalline anisotropy", "settings": {"functional": "r2SCAN", "self-consistent": false}}, "method": {"name": "magnetocrystalline anisotropy, for the crystal as relaxed in r²SCAN", "program": "dft"}, "notes": ["The remaining notes are on the crystal's structure and ground state.", "A real form can lie above another if it is made at high pressure or temperature. DFT can also misrank two forms, as r²SCAN puts rutile above anatase, and hcp Co above bcc.", "Without a U, r²SCAN can turn an insulating oxide or halide with moments into a metal.", "The magnetic orders were compared without spin–orbit coupling, which is strong on Os, and can change which is lowest.", "r²SCAN can give a metal moments that are too large, or that the real one lacks, and can choose the wrong order."], "caution": "The crystal's structure or ground state is in some doubt; see the notes after the results.", "structure": {"cell": {"a": 4.027}, "sites": [["Ba", "1a", 0, 0, 0], ["Os", "1b", 0.5, 0.5, 0.5], ["O", "3c", 0, 0.5, 0.5]], "relaxed_in": "r²SCAN", "starting_structure": "a calculated one from the Materials Project"}, "ground_state": {"method": "r²SCAN", "program": "dft", "energy_above_hull_meV_per_atom": 96, "magnetic_order": "antiferromagnetic"}, "notes_on_the_results": {"notes": ["The anisotropy is not settled, since the spins' response to spin–orbit coupling could not be solved.", "The remaining notes are on the crystal's structure and ground state.", "Another structure of this formula, one built by analogy with a form of BaRuO₃, in space group P6_3/mmc, lies 46 meV per atom below the crystal.", "In its magnetic order, a distortion strains the crystal by up to 1.2%, which is averaged out in the structure that is given.", "Spin–orbit coupling takes the ground state's density of states at the Fermi level from 0.20 to 0.41 per eV per atom.", "By the formula's charges, its Os has four 5d electrons, and in an octahedron spin–orbit coupling usually leaves such an ion with no moment (J = 0). So the real crystal may well have no moments on Os, and no order of them. In our tests K₂OsBr₆ and Ba₂YIrO₆ kept their moments even with the coupling, though both are really non-magnetic (Warzanowski et al., doi:10.1103/PhysRevB.108.125120, 2023; and Hammerath et al., arXiv:1707.06027, 2017)."]}, "run_times": {"this_calculation": ["r²SCAN single point with force-theorem magnetic anisotropy, stopped by an error (20 atoms, 243 k-points, spin-polarised): 35 s on 16 vCPUs (AMD EPYC)."]}}